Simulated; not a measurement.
{"material": "amorphous Al₀.₅B₀.₅O₀.₃₃N₀.₇₈ on 4H-SiC", "family": "amorphous insulators on GaN and silicon carbide", "design": {"channel": "4H-SiC", "host": "B", "guest": "Al", "share": 0.5, "nitrogen": 0.7}, "what": "one periodic stack of amorphous Al₀.₅B₀.₅O₀.₃₃N₀.₇₈ and 4H-SiC(0001), with two interfaces", "formula": "Al32B32C120H24N56O24Si120", "method": "Quenched from the melt with the learned potential PET-MAD, and partly relaxed in r²SCAN with the channel's inner planes held. The barriers use this stack's line-up, HSE06 edges for the channel, and dielectric-dependent PBE0 edges for the vibrating glass. The channel is two mirrored halves, whose backs are capped with hydrogen and face each other across a gap.", "check_against_measurements": {"summary": "Barriers for holes were compared with 18 photoemission values from three groups, mostly of simple oxides on GaN. A change of insulator within one group's values was 0.63 eV off, against 1.03 eV for predicting no change, but among the metal oxides alone it was hardly better than predicting no change. Barriers for electrons failed the same check (1.6 eV off, no better than no change), and oxynitrides, the interface's own dipole and the other properties are unchecked.", "properties": {"barrier for holes": {"bar": "missed, with an error in a change of 0.63 eV, where 0.5 was allowed and predicting no change gives 1.03", "least_change_taken_as_resolved": "0.65 eV"}}, "failed": {"barrier for electrons": "an error in a change of 1.63 eV, against a bar of 0.50 and 1.60 for predicting no change"}}, "known_limit": "Against 12 measured cases on GaN and SiC, ten of this method's conduction edges were within about 0.8 eV, as often high as low. MgO's was about 3 eV too low, and that of an oxide of Al and Ti 1.5 eV too high. So a change in the barrier for electrons between insulators was no better than predicting none.", "caveats": ["By our own rule, a cell is partly crystallised if its cations' strongest Bragg peak is over half a perfect crystal's. Glassy ones have 0.15 to 0.4 of it, and some lie between.", "The hybrid's gaps of these glasses can miss those of real films by about 2 eV either way. Silica's is 9.9 eV against a measured 8.9 (Afanas'ev and Stesmans, 2000), and MgO's barriers on GaN are 2.3 eV for holes and 0.1 for electrons, against a measured 1.2 and 2.8 (Supardan and colleagues, 2019)."], "quench_ps": 13.8, "partly_crystallised": false, "strongest_bragg_peak_of_the_cations": 0.127, "barriers_ev": {"electrons": 0.973, "holes": 1.162}, "r2scan_gap_at_one_k_point_ev": 1.994, "largest_force_left_ev_angstrom": 0.077, "structure_from_learned_potential": {"lattice_angstrom": [[9.228, 5.328, 0.0], [-9.228, 5.328, 0.0], [0.0, 0.0, 46.195]], "sites_fractional": [["Si", 0.0003, 0.5066, 0.5934], ["Si", 0.1694, 0.8343, 0.5917], ["Si", 0.0039, 0.9991, 0.5932], ["Si", 0.1504, 0.3234, 0.5925], ["Si", 0.3293, 0.6597, 0.5954], ["Si", 0.3376, 0.1711, 0.5925], ["Si", 0.4998, 0.4973, 0.5941], ["Si", 0.6614, 0.8295, 0.5966], ["Si", 0.4969, 0.0037, 0.595], ["Si", 0.6672, 0.3344, 0.5915], ["Si", 0.8354, 0.6771, 0.5927], ["Si", 0.8255, 0.1646, 0.5901], ["C", 0.1684, 0.6667, 0.5794], ["C", 0.3334, 0.0024, 0.5794], ["C", 0.1666, 0.1665, 0.5798], ["C", 0.3273, 0.493, 0.5812], ["C", 0.4959, 0.8326, 0.5823], ["C", 0.5009, 0.3351, 0.5785], ["C", 0.6637, 0.6673, 0.5804], ["C", 0.8323, 0.9972, 0.5807], ["C", 0.6618, 0.1648, 0.5782], ["C", 0.8336, 0.506, 0.5807], ["C", 0.0029, 0.8353, 0.5783], ["C", 0.9926, 0.3354, 0.5788], ["Si", 0.1675, 0.6666, 0.5387], ["Si", 0.3338, 0.0005, 0.5387], ["Si", 0.1668, 0.1666, 0.5387], ["Si", 0.3323, 0.4987, 0.5394], ["Si", 0.4991, 0.8333, 0.54], ["Si", 0.4998, 0.3337, 0.5383], ["Si", 0.6659, 0.6671, 0.5392], ["Si", 0.8327, 0.9983, 0.5392], ["Si", 0.6651, 0.1657, 0.5381], ["Si", 0.8336, 0.5014, 0.539], ["Si", 0.0004, 0.8338, 0.5382], ["Si", 0.9991, 0.3345, 0.5382], ["C", 0.1667, 0.5, 0.5252], ["C", 0.3333, 0.8333, 0.5252], ["C", 0.1667, 1.0, 0.5252], ["C", 0.3333, 0.3333, 0.5252], ["C", 0.5, 0.6667, 0.5252], ["C", 0.5, 0.1667, 0.5252], ["C", 0.6667, 0.5, 0.5252], ["C", 0.8333, 0.8333, 0.5252], ["C", 0.6667, 1.0, 0.5252], ["C", 0.8333, 0.3333, 0.5252], ["C", 0.0, 0.6667, 0.5252], ["C", 0.0, 0.1667, 0.5252], ["Si", 0.1667, 0.5, 0.4842], ["Si", 0.3333, 0.8333, 0.4842], ["Si", 0.1667, 1.0, 0.4842], ["Si", 0.3333, 0.3333, 0.4842], ["Si", 0.5, 0.6667, 0.4842], ["Si", 0.5, 0.1667, 0.4842], ["Si", 0.6667, 0.5, 0.4842], ["Si", 0.8333, 0.8333, 0.4842], ["Si", 0.6667, 1.0, 0.4842], ["Si", 0.8333, 0.3333, 0.4842], ["Si", 0.0, 0.6667, 0.4842], ["Si", 0.0, 0.1667, 0.4842], ["C", 0.1667, 0.6667, 0.4706], ["C", 0.3333, 0.0, 0.4706], ["C", 0.1667, 0.1667, 0.4706], ["C", 0.3333, 0.5, 0.4706], ["C", 0.5, 0.8333, 0.4706], ["C", 0.5, 0.3333, 0.4706], ["C", 0.6667, 0.6667, 0.4706], ["C", 0.8333, 0.0, 0.4706], ["C", 0.6667, 0.1667, 0.4706], ["C", 0.8333, 0.5, 0.4706], ["C", 0.0, 0.8333, 0.4706], ["C", 0.0, 0.3333, 0.4706], ["Si", 0.1667, 0.6667, 0.4297], ["Si", 0.3333, 0.0, 0.4297], ["Si", 0.1667, 0.1667, 0.4297], ["Si", 0.3333, 0.5, 0.4297], ["Si", 0.5, 0.8333, 0.4297], ["Si", 0.5, 0.3333, 0.4297], ["Si", 0.6667, 0.6667, 0.4297], ["Si", 0.8333, 0.0, 0.4297], ["Si", 0.6667, 0.1667, 0.4297], ["Si", 0.8333, 0.5, 0.4297], ["Si", 0.0, 0.8333, 0.4297], ["Si", 0.0, 0.3333, 0.4297], ["C", 1.0, 0.5, 0.4162], ["C", 0.1667, 0.8333, 0.4162], ["C", 0.0, 0.0, 0.4162], ["C", 0.1667, 0.3333, 0.4162], ["C", 0.3333, 0.6667, 0.4162], ["C", 0.3333, 0.1667, 0.4162], ["C", 0.5, 0.5, 0.4162], ["C", 0.6667, 0.8333, 0.4162], ["C", 0.5, 1.0, 0.4162], ["C", 0.6667, 0.3333, 0.4162], ["C", 0.8333, 0.6667, 0.4162], ["C", 0.8333, 0.1667, 0.4162], ["Si", 1.0, 0.5, 0.3752], ["Si", 0.1667, 0.8333, 0.3752], ["Si", 0.0, 0.0, 0.3752], ["Si", 0.1667, 0.3333, 0.3752], ["Si", 0.3333, 0.6667, 0.3752], ["Si", 0.3333, 0.1667, 0.3752], ["Si", 0.5, 0.5, 0.3752], ["Si", 0.6667, 0.8333, 0.3752], ["Si", 0.5, 1.0, 0.3752], ["Si", 0.6667, 0.3333, 0.3752], ["Si", 0.8333, 0.6667, 0.3752], ["Si", 0.8333, 0.1667, 0.3752], ["C", 0.1667, 0.6667, 0.3616], ["C", 0.3333, 0.0, 0.3616], ["C", 0.1667, 0.1667, 0.3616], ["C", 0.3333, 0.5, 0.3616], ["C", 0.5, 0.8333, 0.3616], ["C", 0.5, 0.3333, 0.3616], ["C", 0.6667, 0.6667, 0.3616], ["C", 0.8333, 0.0, 0.3616], ["C", 0.6667, 0.1667, 0.3616], ["C", 0.8333, 0.5, 0.3616], ["C", 0.0, 0.8333, 0.3616], ["C", 0.0, 0.3333, 0.3616], ["H", 0.1667, 0.6667, 0.3384], ["H", 0.3333, 0.0, 0.3384], ["H", 0.1667, 0.1667, 0.3384], ["H", 0.3333, 0.5, 0.3384], ["H", 0.5, 0.8333, 0.3384], ["H", 0.5, 0.3333, 0.3384], ["H", 0.6667, 0.6667, 0.3384], ["H", 0.8333, 0.0, 0.3384], ["H", 0.6667, 0.1667, 0.3384], ["H", 0.8333, 0.5, 0.3384], ["H", 0.0, 0.8333, 0.3384], ["H", 0.0, 0.3333, 0.3384], ["Si", 0.9983, 0.5073, 0.9973], ["Si", 0.1652, 0.8392, 0.0006], ["Si", 0.9977, 0.0038, 0.9996], ["Si", 0.1703, 0.3439, 0.9987], ["Si", 0.3308, 0.6687, 0.0002], ["Si", 0.3336, 0.1695, 0.0023], ["Si", 0.5032, 0.5015, 0.0016], ["Si", 0.6698, 0.839, 0.9982], ["Si", 0.4963, 0.9958, 0.9999], ["Si", 0.6637, 0.3268, 0.9997], ["Si", 0.8315, 0.6618, 0.998], ["Si", 0.8336, 0.1757, 0.0013], ["C", 0.1645, 0.6694, 0.0131], ["C", 0.3328, 0.0026, 0.0144], ["C", 0.1666, 0.1727, 0.0127], ["C", 0.3355, 0.504, 0.0136], ["C", 0.4991, 0.8316, 0.0134], ["C", 0.502, 0.334, 0.0146], ["C", 0.6699, 0.6706, 0.0125], ["C", 0.8335, 0.0059, 0.0138], ["C", 0.6632, 0.1642, 0.0144], ["C", 0.8312, 0.4966, 0.0129], ["C", 0.9959, 0.8342, 0.0127], ["C", 0.004, 0.3428, 0.0124], ["Si", 0.1658, 0.6666, 0.0542], ["Si", 0.3334, 0.0003, 0.0549], ["Si", 0.1663, 0.168, 0.0543], ["Si", 0.3336, 0.5008, 0.0546], ["Si", 0.5001, 0.8329, 0.0543], ["Si", 0.5011, 0.3334, 0.0551], ["Si", 0.6679, 0.668, 0.0539], ["Si", 0.8329, 0.0006, 0.0544], ["Si", 0.6659, 0.1661, 0.0548], ["Si", 0.8333, 0.4992, 0.054], ["Si", 0.9985, 0.8331, 0.054], ["Si", 0.0011, 0.3357, 0.0541], ["C", 0.1667, 0.5, 0.068], ["C", 0.3333, 0.8333, 0.068], ["C", 0.1667, 1.0, 0.068], ["C", 0.3333, 0.3333, 0.068], ["C", 0.5, 0.6667, 0.068], ["C", 0.5, 0.1667, 0.068], ["C", 0.6667, 0.5, 0.068], ["C", 0.8333, 0.8333, 0.068], ["C", 0.6667, 1.0, 0.068], ["C", 0.8333, 0.3333, 0.068], ["C", 0.0, 0.6667, 0.068], ["C", 0.0, 0.1667, 0.068], ["Si", 0.1667, 0.5, 0.109], ["Si", 0.3333, 0.8333, 0.109], ["Si", 0.1667, 1.0, 0.109], ["Si", 0.3333, 0.3333, 0.109], ["Si", 0.5, 0.6667, 0.109], ["Si", 0.5, 0.1667, 0.109], ["Si", 0.6667, 0.5, 0.109], ["Si", 0.8333, 0.8333, 0.109], ["Si", 0.6667, 1.0, 0.109], ["Si", 0.8333, 0.3333, 0.109], ["Si", 0.0, 0.6667, 0.109], ["Si", 0.0, 0.1667, 0.109], ["C", 0.1667, 0.6667, 0.1227], ["C", 0.3333, 0.0, 0.1227], ["C", 0.1667, 0.1667, 0.1227], ["C", 0.3333, 0.5, 0.1227], ["C", 0.5, 0.8333, 0.1227], ["C", 0.5, 0.3333, 0.1227], ["C", 0.6667, 0.6667, 0.1227], ["C", 0.8333, 0.0, 0.1227], ["C", 0.6667, 0.1667, 0.1227], ["C", 0.8333, 0.5, 0.1227], ["C", 0.0, 0.8333, 0.1227], ["C", 0.0, 0.3333, 0.1227], ["Si", 0.1667, 0.6667, 0.1635], ["Si", 0.3333, 0.0, 0.1635], ["Si", 0.1667, 0.1667, 0.1635], ["Si", 0.3333, 0.5, 0.1635], ["Si", 0.5, 0.8333, 0.1635], ["Si", 0.5, 0.3333, 0.1635], ["Si", 0.6667, 0.6667, 0.1635], ["Si", 0.8333, 0.0, 0.1635], ["Si", 0.6667, 0.1667, 0.1635], ["Si", 0.8333, 0.5, 0.1635], ["Si", 0.0, 0.8333, 0.1635], ["Si", 0.0, 0.3333, 0.1635], ["C", 1.0, 0.5, 0.177], ["C", 0.1667, 0.8333, 0.177], ["C", 0.0, 0.0, 0.177], ["C", 0.1667, 0.3333, 0.177], ["C", 0.3333, 0.6667, 0.177], ["C", 0.3333, 0.1667, 0.177], ["C", 0.5, 0.5, 0.177], ["C", 0.6667, 0.8333, 0.177], ["C", 0.5, 1.0, 0.177], ["C", 0.6667, 0.3333, 0.177], ["C", 0.8333, 0.6667, 0.177], ["C", 0.8333, 0.1667, 0.177], ["Si", 1.0, 0.5, 0.218], ["Si", 0.1667, 0.8333, 0.218], ["Si", 0.0, 0.0, 0.218], ["Si", 0.1667, 0.3333, 0.218], ["Si", 0.3333, 0.6667, 0.218], ["Si", 0.3333, 0.1667, 0.218], ["Si", 0.5, 0.5, 0.218], ["Si", 0.6667, 0.8333, 0.218], ["Si", 0.5, 1.0, 0.218], ["Si", 0.6667, 0.3333, 0.218], ["Si", 0.8333, 0.6667, 0.218], ["Si", 0.8333, 0.1667, 0.218], ["C", 0.1667, 0.6667, 0.2317], ["C", 0.3333, 0.0, 0.2317], ["C", 0.1667, 0.1667, 0.2317], ["C", 0.3333, 0.5, 0.2317], ["C", 0.5, 0.8333, 0.2317], ["C", 0.5, 0.3333, 0.2317], ["C", 0.6667, 0.6667, 0.2317], ["C", 0.8333, 0.0, 0.2317], ["C", 0.6667, 0.1667, 0.2317], ["C", 0.8333, 0.5, 0.2317], ["C", 0.0, 0.8333, 0.2317], ["C", 0.0, 0.3333, 0.2317], ["H", 0.1667, 0.6667, 0.2548], ["H", 0.3333, 0.0, 0.2548], ["H", 0.1667, 0.1667, 0.2548], ["H", 0.3333, 0.5, 0.2548], ["H", 0.5, 0.8333, 0.2548], ["H", 0.5, 0.3333, 0.2548], ["H", 0.6667, 0.6667, 0.2548], ["H", 0.8333, 0.0, 0.2548], ["H", 0.6667, 0.1667, 0.2548], ["H", 0.8333, 0.5, 0.2548], ["H", 0.0, 0.8333, 0.2548], ["H", 0.0, 0.3333, 0.2548], ["Al", 0.841, 0.0254, 0.9499], ["B", 0.2304, 0.1358, 0.7089], ["O", 0.5064, 0.4891, 0.6292], ["B", 0.0317, 0.5854, 0.8009], ["O", 0.0807, 0.6647, 0.6713], ["N", 0.9547, 0.8696, 0.8272], ["O", 0.4958, 0.8398, 0.9086], ["B", 0.9575, 0.5025, 0.6612], ["Al", 0.7889, 0.0434, 0.7021], ["B", 0.0398, 0.0975, 0.9083], ["N", 0.0068, 0.6637, 0.8737], ["B", 0.6156, 0.4875, 0.7116], ["N", 0.0647, 0.0756, 0.7723], ["Al", 0.4672, 0.1309, 0.9485], ["N", 0.606, 0.8887, 0.6881], ["N", 0.8029, 0.511, 0.915], ["N", 0.7823, 0.218, 0.7024], ["Al", 0.0519, 0.0011, 0.8551], ["Al", 0.9622, 0.0185, 0.8064], ["Al", 0.4184, 0.6659, 0.8907], ["B", 0.1441, 0.288, 0.8509], ["O", 0.3414, 0.1753, 0.966], ["O", 0.0738, 0.4366, 0.9049], ["N", 0.1723, 0.8306, 0.6294], ["Al", 0.4257, 0.3389, 0.7478], ["Al", 0.6652, 0.7602, 0.6707], ["N", 0.4203, 0.7792, 0.8173], ["O", 0.3448, 0.177, 0.7699], ["N", 0.5451, 0.2612, 0.6709], ["B", 0.8238, 0.1708, 0.9004], ["N", 0.355, 0.1709, 0.6306], ["Al", 0.2447, 0.5844, 0.8305], ["Al", 0.1888, 0.4699, 0.6495], ["Al", 0.1183, 0.1858, 0.6612], ["B", 0.457, 0.4927, 0.9062], ["B", 0.7902, 0.4043, 0.8146], ["N", 0.3229, 0.6658, 0.9609], ["N", 0.1648, 0.6145, 0.7957], ["N", 0.0899, 0.2893, 0.6292], ["B", 0.9404, 0.2013, 0.641], ["N", 0.6403, 0.5949, 0.6936], ["O", 0.8515, 0.7193, 0.6278], ["N", 0.9368, 0.1622, 0.6719], ["Al", 0.0083, 0.3396, 0.9382], ["B", 0.9295, 0.0395, 0.7564], ["N", 0.1005, 0.4035, 0.8512], ["Al", 0.4511, 0.8474, 0.7136], ["B", 0.7418, 0.2369, 0.948], ["Al", 0.9068, 0.6904, 0.8393], ["O", 0.1634, 0.8393, 0.9657], ["O", 0.4993, 0.4803, 0.9665], ["B", 0.3085, 0.4012, 0.701], ["N", 0.8266, 0.0399, 0.7794], ["Al", 0.6236, 0.2997, 0.9004], ["B", 0.1083, 0.6927, 0.641], ["Al", 0.9152, 0.247, 0.8426], ["Al", 0.3518, 0.2327, 0.885], ["N", 0.5038, 0.0317, 0.6328], ["Al", 0.309, 0.2967, 0.9427], ["N", 0.2104, 0.8109, 0.9092], ["N", 0.279, 0.3792, 0.6703], ["N", 0.2568, 0.8054, 0.709], ["N", 0.4427, 0.1184, 0.9093], ["N", 0.518, 0.5682, 0.8796], ["N", 0.4126, 0.9486, 0.8579], ["B", 0.4282, 0.8699, 0.8372], ["Al", 0.4294, 0.3457, 0.6537], ["B", 0.5413, 0.2851, 0.8353], ["N", 0.9326, 0.1416, 0.9161], ["N", 0.6499, 0.8272, 0.6336], ["O", 0.6129, 0.093, 0.7811], ["N", 0.4822, 0.9831, 0.9632], ["N", 0.8161, 0.48, 0.6686], ["B", 0.1469, 0.7068, 0.8844], ["N", 0.1832, 0.0246, 0.7317], ["Al", 0.4111, 0.9404, 0.8977], ["N", 0.8169, 0.62, 0.9616], ["N", 0.6755, 0.8594, 0.9612], ["B", 0.6071, 0.5094, 0.8682], ["B", 0.8815, 0.5542, 0.9443], ["N", 0.5955, 0.3766, 0.7288], ["Al", 0.4447, 0.0936, 0.7891], ["O", 0.2609, 0.3087, 0.8648], ["N", 0.8971, 0.9991, 0.7268], ["O", 0.8027, 0.1619, 0.8716], ["B", 0.1297, 0.4834, 0.8785], ["Al", 0.1995, 0.0003, 0.6459], ["Al", 0.506, 0.8371, 0.948], ["N", 0.4168, 0.4977, 0.7624], ["O", 0.3429, 0.4958, 0.8156], ["N", 0.9984, 0.5224, 0.9565], ["N", 0.167, 0.0657, 0.6815], ["N", 0.648, 0.3103, 0.6275], ["O", 0.8246, 0.2987, 0.8186], ["O", 0.3523, 0.5368, 0.7131], ["Al", 0.3049, 0.952, 0.7344], ["B", 0.859, 0.5896, 0.8869], ["O", 0.3275, 0.9219, 0.7721], ["B", 0.1885, 0.0896, 0.7598], ["N", 0.021, 0.9914, 0.6311], ["O", 0.9932, 0.7422, 0.7089], ["O", 0.3135, 0.6296, 0.6309], ["N", 0.1898, 0.1557, 0.916], ["Al", 0.6122, 0.2267, 0.7072], ["N", 0.0285, 0.5416, 0.6308], ["B", 0.5125, 0.176, 0.6401], ["B", 0.3832, 0.499, 0.7901], ["O", 0.9945, 0.9636, 0.8931], ["O", 0.9882, 0.017, 0.9648], ["N", 0.0293, 0.1541, 0.8374], ["O", 0.0124, 0.4163, 0.6757], ["N", 0.1919, 0.3763, 0.9598], ["N", 0.8696, 0.8312, 0.6734], ["B", 0.6856, 0.3659, 0.6559], ["N", 0.9007, 0.5566, 0.8102], ["Al", 0.6423, 0.4823, 0.944], ["N", 0.5419, 0.3407, 0.8648], ["O", 0.8168, 0.1593, 0.6265], ["O", 0.4893, 0.0465, 0.7218], ["B", 0.9123, 0.8515, 0.6433], ["N", 0.2394, 0.0405, 0.8657], ["N", 0.4243, 0.7361, 0.7473], ["N", 0.7445, 0.2256, 0.9171], ["B", 0.3527, 0.0416, 0.849], ["Al", 0.1756, 0.9734, 0.9042], ["B", 0.2986, 0.5271, 0.948], ["Al", 0.5906, 0.9431, 0.6498], ["N", 0.2408, 0.6404, 0.8726], ["N", 0.4327, 0.144, 0.8258], ["Al", 0.1734, 0.708, 0.9456], ["Al", 0.9996, 0.9267, 0.7062], ["B", 0.7179, 0.0676, 0.7805], ["B", 0.1186, 0.7406, 0.6987], ["B", 0.9082, 0.2744, 0.6856], ["O", 0.6465, 0.3716, 0.8149], ["N", 0.298, 0.2834, 0.7176], ["N", 0.8381, 0.1977, 0.9639], ["N", 0.3657, 0.5363, 0.9211], ["Al", 0.3416, 0.763, 0.7804], ["N", 0.652, 0.2992, 0.9609], ["Al", 0.8338, 0.6453, 0.6839], ["N", 0.4795, 0.3779, 0.9177], ["N", 0.7594, 0.5885, 0.8654], ["B", 0.3976, 0.5952, 0.741]]}, "structure_after_r2scan": {"lattice_angstrom": [[9.228, 5.328, 0.0], [-9.228, 5.328, 0.0], [0.0, 0.0, 46.195]], "sites_fractional": [["Si", 0.0003, 0.5044, 0.5932], ["Si", 0.1694, 0.8314, 0.5918], ["Si", 0.0051, 0.9977, 0.5933], ["Si", 0.1523, 0.3224, 0.5924], ["Si", 0.3295, 0.6571, 0.5956], ["Si", 0.3389, 0.1692, 0.5926], ["Si", 0.5009, 0.4954, 0.5942], ["Si", 0.6623, 0.8275, 0.5968], ["Si", 0.4986, 0.0018, 0.595], ["Si", 0.6684, 0.333, 0.5917], ["Si", 0.8357, 0.6749, 0.5926], ["Si", 0.8277, 0.1638, 0.5904], ["C", 0.1691, 0.6647, 0.5794], ["C", 0.3341, 0.0004, 0.5795], ["C", 0.168, 0.1653, 0.5798], ["C", 0.329, 0.4921, 0.5812], ["C", 0.4964, 0.8305, 0.5825], ["C", 0.5018, 0.3334, 0.5786], ["C", 0.6642, 0.6654, 0.5804], ["C", 0.8333, 0.9962, 0.5809], ["C", 0.6634, 0.1636, 0.5784], ["C", 0.834, 0.5044, 0.5805], ["C", 0.0033, 0.8337, 0.5783], ["C", 0.9941, 0.334, 0.5788], ["Si", 0.1676, 0.6663, 0.5387], ["Si", 0.3339, 0.0001, 0.5387], ["Si", 0.1671, 0.1663, 0.5387], ["Si", 0.3325, 0.4984, 0.5395], ["Si", 0.499, 0.8328, 0.5401], ["Si", 0.5, 0.3334, 0.5384], ["Si", 0.6659, 0.6666, 0.5393], ["Si", 0.8329, 0.9981, 0.5393], ["Si", 0.6653, 0.1654, 0.5382], ["Si", 0.8335, 0.5011, 0.5389], ["Si", 0.0006, 0.8336, 0.5382], ["Si", 0.9991, 0.3343, 0.5382], ["C", 0.1667, 0.5, 0.5252], ["C", 0.3333, 0.8333, 0.5252], ["C", 0.1667, 1.0, 0.5252], ["C", 0.3333, 0.3333, 0.5252], ["C", 0.5, 0.6667, 0.5252], ["C", 0.5, 0.1667, 0.5252], ["C", 0.6667, 0.5, 0.5252], ["C", 0.8333, 0.8333, 0.5252], ["C", 0.6667, 1.0, 0.5252], ["C", 0.8333, 0.3333, 0.5252], ["C", 0.0, 0.6667, 0.5252], ["C", 0.0, 0.1667, 0.5252], ["Si", 0.1667, 0.5, 0.4842], ["Si", 0.3333, 0.8333, 0.4842], ["Si", 0.1667, 1.0, 0.4842], ["Si", 0.3333, 0.3333, 0.4842], ["Si", 0.5, 0.6667, 0.4842], ["Si", 0.5, 0.1667, 0.4842], ["Si", 0.6667, 0.5, 0.4842], ["Si", 0.8333, 0.8333, 0.4842], ["Si", 0.6667, 1.0, 0.4842], ["Si", 0.8333, 0.3333, 0.4842], ["Si", 0.0, 0.6667, 0.4842], ["Si", 0.0, 0.1667, 0.4842], ["C", 0.1667, 0.6667, 0.4706], ["C", 0.3333, 0.0, 0.4706], ["C", 0.1667, 0.1667, 0.4706], ["C", 0.3333, 0.5, 0.4706], ["C", 0.5, 0.8333, 0.4706], ["C", 0.5, 0.3333, 0.4706], ["C", 0.6667, 0.6667, 0.4706], ["C", 0.8333, 0.0, 0.4706], ["C", 0.6667, 0.1667, 0.4706], ["C", 0.8333, 0.5, 0.4706], ["C", 0.0, 0.8333, 0.4706], ["C", 0.0, 0.3333, 0.4706], ["Si", 0.1667, 0.6667, 0.4297], ["Si", 0.3333, 0.0, 0.4297], ["Si", 0.1667, 0.1667, 0.4297], ["Si", 0.3333, 0.5, 0.4297], ["Si", 0.5, 0.8333, 0.4297], ["Si", 0.5, 0.3333, 0.4297], ["Si", 0.6667, 0.6667, 0.4297], ["Si", 0.8333, 0.0, 0.4297], ["Si", 0.6667, 0.1667, 0.4297], ["Si", 0.8333, 0.5, 0.4297], ["Si", 0.0, 0.8333, 0.4297], ["Si", 0.0, 0.3333, 0.4297], ["C", 1.0, 0.5, 0.4162], ["C", 0.1667, 0.8333, 0.4162], ["C", 0.0, 0.0, 0.4162], ["C", 0.1667, 0.3333, 0.4162], ["C", 0.3333, 0.6667, 0.4162], ["C", 0.3333, 0.1667, 0.4162], ["C", 0.5, 0.5, 0.4162], ["C", 0.6667, 0.8333, 0.4162], ["C", 0.5, 1.0, 0.4162], ["C", 0.6667, 0.3333, 0.4162], ["C", 0.8333, 0.6667, 0.4162], ["C", 0.8333, 0.1667, 0.4162], ["Si", 1.0, 0.5, 0.3752], ["Si", 0.1667, 0.8333, 0.3752], ["Si", 0.0, 0.0, 0.3752], ["Si", 0.1667, 0.3333, 0.3752], ["Si", 0.3333, 0.6667, 0.3752], ["Si", 0.3333, 0.1667, 0.3752], ["Si", 0.5, 0.5, 0.3752], ["Si", 0.6667, 0.8333, 0.3752], ["Si", 0.5, 1.0, 0.3752], ["Si", 0.6667, 0.3333, 0.3752], ["Si", 0.8333, 0.6667, 0.3752], ["Si", 0.8333, 0.1667, 0.3752], ["C", 0.1667, 0.6667, 0.3616], ["C", 0.3333, 0.0, 0.3616], ["C", 0.1667, 0.1667, 0.3616], ["C", 0.3333, 0.5, 0.3616], ["C", 0.5, 0.8333, 0.3616], ["C", 0.5, 0.3333, 0.3616], ["C", 0.6667, 0.6667, 0.3616], ["C", 0.8333, 0.0, 0.3616], ["C", 0.6667, 0.1667, 0.3616], ["C", 0.8333, 0.5, 0.3616], ["C", 0.0, 0.8333, 0.3616], ["C", 0.0, 0.3333, 0.3616], ["H", 0.1667, 0.6667, 0.3384], ["H", 0.3333, 0.0, 0.3384], ["H", 0.1667, 0.1667, 0.3384], ["H", 0.3333, 0.5, 0.3384], ["H", 0.5, 0.8333, 0.3384], ["H", 0.5, 0.3333, 0.3384], ["H", 0.6667, 0.6667, 0.3384], ["H", 0.8333, 0.0, 0.3384], ["H", 0.6667, 0.1667, 0.3384], ["H", 0.8333, 0.5, 0.3384], ["H", 0.0, 0.8333, 0.3384], ["H", 0.0, 0.3333, 0.3384], ["Si", 0.9987, 0.5057, 0.9975], ["Si", 0.1656, 0.8378, 0.0006], ["Si", 0.9986, 0.0023, 1.0], ["Si", 0.1714, 0.3416, 0.9988], ["Si", 0.3314, 0.6671, 0.0004], ["Si", 0.3344, 0.168, 0.0023], ["Si", 0.5044, 0.5012, 0.0015], ["Si", 0.6706, 0.8377, 0.9984], ["Si", 0.4967, 0.9944, 0.9999], ["Si", 0.6643, 0.3256, 0.9996], ["Si", 0.8316, 0.6605, 0.9978], ["Si", 0.8344, 0.1739, 0.0016], ["C", 0.1651, 0.6682, 0.0131], ["C", 0.3331, 0.0013, 0.0144], ["C", 0.1676, 0.1711, 0.0128], ["C", 0.336, 0.5027, 0.0135], ["C", 0.4996, 0.8305, 0.0135], ["C", 0.5024, 0.3332, 0.0145], ["C", 0.6706, 0.6698, 0.0127], ["C", 0.8342, 0.0046, 0.014], ["C", 0.6639, 0.1632, 0.0144], ["C", 0.8317, 0.4957, 0.0129], ["C", 0.9966, 0.8329, 0.0127], ["C", 0.0049, 0.3412, 0.0125], ["Si", 0.1658, 0.6663, 0.0542], ["Si", 0.3334, 0.0001, 0.0548], ["Si", 0.1665, 0.1678, 0.0543], ["Si", 0.3337, 0.5005, 0.0545], ["Si", 0.5001, 0.8326, 0.0543], ["Si", 0.5013, 0.3332, 0.0549], ["Si", 0.6681, 0.6678, 0.0539], ["Si", 0.8329, 0.0003, 0.0545], ["Si", 0.6657, 0.1658, 0.0547], ["Si", 0.8332, 0.4988, 0.054], ["Si", 0.9985, 0.8327, 0.0539], ["Si", 0.0014, 0.3356, 0.0541], ["C", 0.1667, 0.5, 0.068], ["C", 0.3333, 0.8333, 0.068], ["C", 0.1667, 1.0, 0.068], ["C", 0.3333, 0.3333, 0.068], ["C", 0.5, 0.6667, 0.068], ["C", 0.5, 0.1667, 0.068], ["C", 0.6667, 0.5, 0.068], ["C", 0.8333, 0.8333, 0.068], ["C", 0.6667, 1.0, 0.068], ["C", 0.8333, 0.3333, 0.068], ["C", 0.0, 0.6667, 0.068], ["C", 0.0, 0.1667, 0.068], ["Si", 0.1667, 0.5, 0.109], ["Si", 0.3333, 0.8333, 0.109], ["Si", 0.1667, 1.0, 0.109], ["Si", 0.3333, 0.3333, 0.109], ["Si", 0.5, 0.6667, 0.109], ["Si", 0.5, 0.1667, 0.109], ["Si", 0.6667, 0.5, 0.109], ["Si", 0.8333, 0.8333, 0.109], ["Si", 0.6667, 1.0, 0.109], ["Si", 0.8333, 0.3333, 0.109], ["Si", 0.0, 0.6667, 0.109], ["Si", 0.0, 0.1667, 0.109], ["C", 0.1667, 0.6667, 0.1227], ["C", 0.3333, 0.0, 0.1227], ["C", 0.1667, 0.1667, 0.1227], ["C", 0.3333, 0.5, 0.1227], ["C", 0.5, 0.8333, 0.1227], ["C", 0.5, 0.3333, 0.1227], ["C", 0.6667, 0.6667, 0.1227], ["C", 0.8333, 0.0, 0.1227], ["C", 0.6667, 0.1667, 0.1227], ["C", 0.8333, 0.5, 0.1227], ["C", 0.0, 0.8333, 0.1227], ["C", 0.0, 0.3333, 0.1227], ["Si", 0.1667, 0.6667, 0.1635], ["Si", 0.3333, 0.0, 0.1635], ["Si", 0.1667, 0.1667, 0.1635], ["Si", 0.3333, 0.5, 0.1635], ["Si", 0.5, 0.8333, 0.1635], ["Si", 0.5, 0.3333, 0.1635], ["Si", 0.6667, 0.6667, 0.1635], ["Si", 0.8333, 0.0, 0.1635], ["Si", 0.6667, 0.1667, 0.1635], ["Si", 0.8333, 0.5, 0.1635], ["Si", 0.0, 0.8333, 0.1635], ["Si", 0.0, 0.3333, 0.1635], ["C", 1.0, 0.5, 0.177], ["C", 0.1667, 0.8333, 0.177], ["C", 0.0, 0.0, 0.177], ["C", 0.1667, 0.3333, 0.177], ["C", 0.3333, 0.6667, 0.177], ["C", 0.3333, 0.1667, 0.177], ["C", 0.5, 0.5, 0.177], ["C", 0.6667, 0.8333, 0.177], ["C", 0.5, 1.0, 0.177], ["C", 0.6667, 0.3333, 0.177], ["C", 0.8333, 0.6667, 0.177], ["C", 0.8333, 0.1667, 0.177], ["Si", 1.0, 0.5, 0.218], ["Si", 0.1667, 0.8333, 0.218], ["Si", 0.0, 0.0, 0.218], ["Si", 0.1667, 0.3333, 0.218], ["Si", 0.3333, 0.6667, 0.218], ["Si", 0.3333, 0.1667, 0.218], ["Si", 0.5, 0.5, 0.218], ["Si", 0.6667, 0.8333, 0.218], ["Si", 0.5, 1.0, 0.218], ["Si", 0.6667, 0.3333, 0.218], ["Si", 0.8333, 0.6667, 0.218], ["Si", 0.8333, 0.1667, 0.218], ["C", 0.1667, 0.6667, 0.2317], ["C", 0.3333, 0.0, 0.2317], ["C", 0.1667, 0.1667, 0.2317], ["C", 0.3333, 0.5, 0.2317], ["C", 0.5, 0.8333, 0.2317], ["C", 0.5, 0.3333, 0.2317], ["C", 0.6667, 0.6667, 0.2317], ["C", 0.8333, 0.0, 0.2317], ["C", 0.6667, 0.1667, 0.2317], ["C", 0.8333, 0.5, 0.2317], ["C", 0.0, 0.8333, 0.2317], ["C", 0.0, 0.3333, 0.2317], ["H", 0.1667, 0.6667, 0.2548], ["H", 0.3333, 0.0, 0.2548], ["H", 0.1667, 0.1667, 0.2548], ["H", 0.3333, 0.5, 0.2548], ["H", 0.5, 0.8333, 0.2548], ["H", 0.5, 0.3333, 0.2548], ["H", 0.6667, 0.6667, 0.2548], ["H", 0.8333, 0.0, 0.2548], ["H", 0.6667, 0.1667, 0.2548], ["H", 0.8333, 0.5, 0.2548], ["H", 0.0, 0.8333, 0.2548], ["H", 0.0, 0.3333, 0.2548], ["Al", 0.8425, 0.0237, 0.9503], ["B", 0.236, 0.1287, 0.7091], ["O", 0.506, 0.4844, 0.6293], ["B", 0.0383, 0.5777, 0.8017], ["O", 0.0882, 0.6597, 0.6712], ["N", 0.9623, 0.8655, 0.8262], ["O", 0.499, 0.8393, 0.9089], ["B", 0.9617, 0.4981, 0.6609], ["Al", 0.7945, 0.0381, 0.7018], ["B", 0.0377, 0.0865, 0.9082], ["N", 0.0094, 0.6603, 0.8737], ["B", 0.6218, 0.4801, 0.7116], ["N", 0.0714, 0.0727, 0.7721], ["Al", 0.47, 0.1296, 0.9483], ["N", 0.6095, 0.882, 0.6886], ["N", 0.8006, 0.5071, 0.9146], ["N", 0.7872, 0.2125, 0.7025], ["Al", 0.0568, 0.9954, 0.8545], ["Al", 0.9687, 0.0154, 0.8061], ["Al", 0.4251, 0.6664, 0.8909], ["B", 0.1513, 0.2819, 0.8513], ["O", 0.3443, 0.1734, 0.9661], ["O", 0.0749, 0.4332, 0.9049], ["N", 0.1751, 0.8269, 0.6295], ["Al", 0.4324, 0.3318, 0.7481], ["Al", 0.6684, 0.7539, 0.6708], ["N", 0.4277, 0.7724, 0.8181], ["O", 0.3509, 0.1697, 0.7701], ["N", 0.5489, 0.2555, 0.6714], ["B", 0.8295, 0.1669, 0.9005], ["N", 0.3571, 0.1675, 0.6307], ["Al", 0.2529, 0.5794, 0.8314], ["Al", 0.1957, 0.4642, 0.6504], ["Al", 0.1212, 0.1778, 0.6605], ["B", 0.4533, 0.4867, 0.9063], ["B", 0.7964, 0.398, 0.8151], ["N", 0.3241, 0.6629, 0.9612], ["N", 0.171, 0.6055, 0.7964], ["N", 0.0956, 0.2877, 0.6293], ["B", 0.9462, 0.2008, 0.641], ["N", 0.6438, 0.5864, 0.6934], ["O", 0.8527, 0.7176, 0.6276], ["N", 0.9416, 0.158, 0.6718], ["Al", 0.009, 0.3373, 0.9382], ["B", 0.9354, 0.0346, 0.7561], ["N", 0.1092, 0.3982, 0.8517], ["Al", 0.4555, 0.8385, 0.7146], ["B", 0.7449, 0.2345, 0.9481], ["Al", 0.9112, 0.6856, 0.8391], ["O", 0.1624, 0.8344, 0.9657], ["O", 0.5047, 0.4848, 0.9666], ["B", 0.314, 0.3938, 0.7016], ["N", 0.8321, 0.0348, 0.7792], ["Al", 0.635, 0.2976, 0.9002], ["B", 0.1118, 0.6883, 0.6408], ["Al", 0.9236, 0.2424, 0.8426], ["Al", 0.3572, 0.224, 0.8861], ["N", 0.5064, 0.028, 0.6331], ["Al", 0.3018, 0.2845, 0.9424], ["N", 0.2116, 0.8055, 0.9094], ["N", 0.2832, 0.372, 0.6709], ["N", 0.2618, 0.7969, 0.7096], ["N", 0.453, 0.1193, 0.909], ["N", 0.5196, 0.5639, 0.8799], ["N", 0.4144, 0.941, 0.8581], ["B", 0.4343, 0.8636, 0.8378], ["Al", 0.4337, 0.3414, 0.654], ["B", 0.547, 0.2797, 0.8362], ["N", 0.9348, 0.1353, 0.9163], ["N", 0.6518, 0.8236, 0.6339], ["O", 0.6182, 0.0881, 0.7814], ["N", 0.4822, 0.9808, 0.9632], ["N", 0.8205, 0.4753, 0.669], ["B", 0.1498, 0.7025, 0.8845], ["N", 0.1885, 0.0173, 0.7319], ["Al", 0.4129, 0.9384, 0.898], ["N", 0.8164, 0.6173, 0.9612], ["N", 0.6766, 0.8589, 0.9615], ["B", 0.6099, 0.5068, 0.8683], ["B", 0.8807, 0.5509, 0.9442], ["N", 0.6021, 0.37, 0.7291], ["Al", 0.4494, 0.0871, 0.7899], ["O", 0.2642, 0.2986, 0.8662], ["N", 0.904, 0.9954, 0.7265], ["O", 0.8104, 0.1597, 0.8716], ["B", 0.1348, 0.4791, 0.8788], ["Al", 0.2036, 0.9958, 0.646], ["Al", 0.5069, 0.8354, 0.9482], ["N", 0.4231, 0.4897, 0.7629], ["O", 0.3524, 0.4907, 0.8164], ["N", 0.998, 0.5195, 0.9564], ["N", 0.1711, 0.0596, 0.6816], ["N", 0.6511, 0.3084, 0.6277], ["O", 0.8325, 0.2932, 0.8186], ["O", 0.3579, 0.5293, 0.7138], ["Al", 0.3096, 0.9439, 0.7354], ["B", 0.8597, 0.5879, 0.8864], ["O", 0.3325, 0.9147, 0.773], ["B", 0.1946, 0.0841, 0.7598], ["N", 0.0255, 0.9901, 0.6313], ["O", 0.9988, 0.7374, 0.7085], ["O", 0.312, 0.625, 0.6312], ["N", 0.1855, 0.1394, 0.9167], ["Al", 0.6163, 0.2192, 0.7078], ["N", 0.0273, 0.5389, 0.6305], ["B", 0.5164, 0.1728, 0.6403], ["B", 0.3916, 0.4916, 0.7909], ["O", 0.9906, 0.9549, 0.8919], ["O", 0.9888, 0.0156, 0.9653], ["N", 0.0365, 0.1493, 0.8372], ["O", 0.0171, 0.4116, 0.6751], ["N", 0.1943, 0.3731, 0.9595], ["N", 0.8733, 0.8262, 0.6734], ["B", 0.6897, 0.3621, 0.6562], ["N", 0.907, 0.5502, 0.8107], ["Al", 0.64, 0.4807, 0.9434], ["N", 0.5481, 0.3376, 0.8655], ["O", 0.8229, 0.1621, 0.6267], ["O", 0.4932, 0.0384, 0.7223], ["B", 0.9151, 0.8492, 0.6433], ["N", 0.241, 0.0314, 0.8661], ["N", 0.429, 0.7277, 0.7482], ["N", 0.7528, 0.2248, 0.9172], ["B", 0.3548, 0.0342, 0.8494], ["Al", 0.165, 0.9583, 0.9037], ["B", 0.3014, 0.525, 0.9478], ["Al", 0.5877, 0.9345, 0.6505], ["N", 0.244, 0.6365, 0.8728], ["N", 0.4376, 0.1386, 0.8267], ["Al", 0.1744, 0.7042, 0.9458], ["Al", 0.0061, 0.9225, 0.7063], ["B", 0.7234, 0.0629, 0.7805], ["B", 0.125, 0.7357, 0.6987], ["B", 0.9125, 0.2696, 0.6855], ["O", 0.6526, 0.3645, 0.8155], ["N", 0.303, 0.2757, 0.7181], ["N", 0.8405, 0.1955, 0.9641], ["N", 0.3676, 0.5377, 0.921], ["Al", 0.3474, 0.7558, 0.7814], ["N", 0.6538, 0.2964, 0.9607], ["Al", 0.8382, 0.6408, 0.6843], ["N", 0.4716, 0.3707, 0.9182], ["N", 0.7621, 0.5893, 0.8648], ["B", 0.4035, 0.5874, 0.7418]]}, "definitions": "The barrier for holes is the channel's valence edge less the insulator's, and that for electrons is the insulator's conduction edge less the channel's. By our own rule, the glass's valence edge passes over one filled level for every 20 anions, which in oxides usually puts it 0.2 to 0.7 eV under the highest, and with nitrogen can put it further. Its conduction edge passes over up to as many empty levels that are spread over fewer than ten atoms.", "run_times": ["r²SCAN and HSE06 on the channel's crystal (8 atoms): 8 s on 16 vCPUs (Intel Xeon).", "melt, quench and vibrations of the glass with PET-MAD, 6 runs (139 atoms): 1,760 to 4,435 s each on 4 vCPUs (AMD EPYC, Intel Xeon).", "r²SCAN relaxation of the glass in the DFT code, 6 runs (139 atoms): 171 to 433 s each on 16 vCPUs (AMD EPYC, Intel Xeon).", "levels of the glass in the DFT code, once with HSE06 and twice with dielectric-dependent PBE0, 6 runs (139 atoms): 123 to 656 s each on 16 vCPUs (AMD EPYC, Intel Xeon).", "melt and quench of the insulator on the channel with PET-MAD, 10 runs (312 atoms): 1,480 to 2,360 s each on 16 vCPUs (AMD EPYC).", "r²SCAN relaxation of the stack in the DFT code, 10 runs (408 atoms): 202 to 533 s each on 16 vCPUs (AMD EPYC, Intel Xeon)."]}